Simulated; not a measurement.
{"material": "amorphous SiO₂/largely crystalline HfO₂ with an oxide layer of 75% Ba and 25% Nb", "family": "dipole layers between amorphous silica and largely crystalline hafnia", "design": {"dopant": "Nb", "codopant": "Ba", "share": 75}, "added_cations_1e14_per_cm2": {"Ba": 5.44, "Nb": 1.81}, "method": "Learned potentials made this structure. NEP89 quenched the two films, and PET-MAD relaxed them, and then, with every mass set to 25 u, melted the middle of the stack at 5000 K, held it at 3200 K for 4.5 ps, cooled it to 1400 K in 9 ps and then to 100 K, and relaxed it. r²SCAN at 500 eV (PAW, Γ point, dipole correction) then relaxed it for up to 12 steps, towards 0.12 eV/Å. Atoms tagged 0 stayed where the potentials put them, and those tagged 2 moved as one body. The undoped stacks' and crystalline oxides' values were calculated beforehand in the DFT code, with the same PAW files. A threshold shift is the vacuum step of a blank, which is the same stack with a layer of HfO₂, less this stack's.", "check_against_measurements": "This method missed its check: for six elements, differences between mean shifts were 0.32 V off, where 0.25 was allowed and predicting no change gives 0.44. That supports a large change's direction, and not its size. The other quantities are unchecked. No measured shift was compared for Ba. No measured shift was compared for Nb.", "limits": "There is no silicon channel, gate metal or fixed charge, and the layer was put at the interface by hand. The potentials have no explicit long-range electrostatics. PET-MAD's energies favour large dipoles more than r²SCAN's do, so it probably exaggerates differences between layers. The slab's free faces can set its gap. The melt's height is fixed by an assumed volume for each oxide, which the added thickness mostly repeats.", "note": "This is one small glass. Its step scatters from glass to glass by 0.6 to 1.2 V, depending on the layer, so only the mean of many is a prediction. A state's shares are as the DFT code divides it among the atoms, and another division would give other shares.", "zero_of_the_shifts": "The blank only adds HfO₂ to HfO₂, which should shift nothing, yet its vacuum step lies 0.26 ± 0.05 V from that of the stack with no layer, for an unknown cause. So the zero of these shifts is unsure by about that much, and those from the blank were mostly more negative than the measured ones.", "threshold_shift_of_all_cells_V": {"mean": -1.18, "standard_error": 0.075, "cells": 127, "mean_from_the_stack_with_no_layer": -0.92}, "r2SCAN": {"vacuum_step_hafnia_less_silica_eV": -0.569, "slab_gap_eV": 3.602, "highest_filled_state_shares": {"O": 0.93, "Si": 0.01, "Hf": 0.03, "Ba": 0.03, "Nb": 0.0}, "lowest_empty_state_shares": {"O": 0.33, "Si": 0.0, "Hf": 0.09, "Ba": 0.01, "Nb": 0.57}, "threshold_shift_V": -0.796, "largest_force_left_eV_per_angstrom": 0.073, "dopants": {"Ba": {"effective_coordination_number": 5.68, "oxygen_bond_angstrom": 2.697, "share_of_its_oxygens_on_Si": 0.4, "share_of_its_oxygens_on_Hf": 0.6}, "Nb": {"effective_coordination_number": 4.88, "oxygen_bond_angstrom": 1.925, "share_of_its_oxygens_on_Si": 0.0, "share_of_its_oxygens_on_Hf": 0.78}}, "Si_O_Si_bridges": 46, "oxygens_on_one_Si": 5, "O_O_bonds": 0}, "structure_from_the_learned_potentials": {"cell_angstrom": [10.5, 10.5, 30.0], "elements": "O O O O O Si Si O Si Si Si Si O O O O O O Si O O O Si O Si Si O Si Si O O O O O O Si O O O O Si O O O O Si Si Si O O O Si Si Si O O O O O O O Si O O O Si O O Si Si O O Hf O O O Hf Hf O O O O Hf O O Hf O O Hf O Hf O O O Hf O O O O O Hf Hf O O O O O O O Hf O O O O O O O Hf Hf Hf Hf O O O O O Hf O O Hf Hf O O Hf Hf O O Hf Hf O Hf Hf O O O Ba O Ba O O O Ba O O Nb O Nb O Ba O Ba Ba O", "tags": "0001110111010010110000111011001110100011000101001010110000100111100011111221121121211121112222111222211222222112111211222111222222121121121112211111111111111111111", "positions_angstrom": [[0.65, 7.372, 8.779], [7.923, 1.244, 9.007], [8.606, 9.774, 5.994], [2.264, 3.048, 13.3], [2.539, 10.231, 13.717], [7.932, 6.557, 10.17], [7.054, 9.508, 6.437], [6.716, 6.598, 11.239], [8.206, 2.8, 9.337], [5.512, 5.89, 12.135], [3.577, 5.791, 7.369], [3.299, 9.435, 12.574], [9.646, 9.429, 8.302], [1.666, 3.479, 5.442], [8.896, 7.86, 10.286], [0.365, 2.667, 7.54], [0.24, 4.215, 12.426], [1.718, 6.325, 11.137], [6.63, 6.561, 7.172], [2.725, 1.775, 7.064], [2.504, 6.864, 6.77], [7.392, 6.573, 8.617], [2.496, 2.569, 11.785], [1.344, 1.422, 11.419], [6.793, 3.171, 11.862], [6.426, 0.661, 8.745], [5.616, 0.451, 10.12], [9.475, 4.061, 11.506], [10.016, 9.482, 6.734], [9.395, 3.806, 5.67], [9.52, 2.944, 10.286], [8.898, 5.346, 10.678], [2.832, 9.809, 11.018], [0.58, 0.2, 6.551], [6.39, 1.662, 12.342], [1.262, 1.297, 7.554], [8.175, 3.65, 7.983], [7.003, 2.709, 5.743], [6.91, 3.273, 10.251], [4.262, 5.808, 11.095], [0.353, 3.848, 6.394], [1.536, 0.612, 8.982], [5.041, 6.431, 7.461], [3.918, 1.804, 11.641], [3.737, 4.37, 6.624], [1.623, 7.015, 12.644], [5.783, 1.675, 6.053], [3.136, 2.977, 6.058], [8.265, 3.476, 12.51], [4.432, 2.27, 5.325], [4.903, 9.933, 12.495], [7.929, 3.869, 6.396], [2.846, 5.373, 10.437], [1.541, 0.094, 10.474], [6.676, 9.743, 8.01], [6.801, 7.912, 6.267], [5.627, 1.62, 7.687], [6.175, 0.134, 5.611], [1.705, 5.792, 13.739], [0.434, 5.36, 7.01], [0.163, 8.031, 6.317], [10.157, 8.481, 9.502], [0.316, 9.523, 10.597], [5.799, 4.273, 12.449], [3.06, 7.85, 12.762], [0.928, 6.899, 7.223], [2.892, 5.455, 8.801], [7.207, 5.324, 6.285], [5.176, 0.801, 11.634], [1.242, 4.199, 13.949], [2.526, 3.797, 10.739], [0.398, 7.927, 13.089], [10.196, 2.618, 19.303], [1.563, 0.148, 22.662], [10.308, 8.254, 24.672], [6.787, 6.094, 20.865], [6.862, 7.343, 18.369], [3.311, 1.565, 23.145], [2.56, 9.436, 19.321], [10.296, 1.389, 21.082], [6.812, 0.195, 24.616], [1.363, 6.836, 19.022], [10.309, 6.814, 23.148], [5.243, 8.789, 18.577], [5.317, 10.2, 15.927], [8.662, 5.296, 20.554], [5.059, 7.928, 22.858], [1.499, 1.604, 19.084], [1.555, 0.171, 20.546], [3.197, 1.325, 21.004], [5.06, 9.401, 24.247], [8.571, 5.4, 22.662], [3.31, 0.196, 24.618], [8.557, 7.926, 22.86], [1.243, 2.896, 16.654], [3.058, 4.143, 20.186], [7.393, 1.182, 17.495], [6.806, 8.254, 24.675], [5.06, 2.68, 22.855], [6.811, 5.444, 24.617], [5.06, 4.151, 24.245], [1.438, 5.317, 20.37], [6.691, 6.712, 16.578], [10.313, 5.445, 24.622], [3.31, 5.446, 24.62], [3.311, 8.256, 24.672], [8.571, 0.148, 22.662], [1.562, 5.398, 22.663], [10.312, 0.194, 24.62], [10.048, 8.005, 19.299], [10.378, 4.101, 20.747], [8.56, 2.677, 22.86], [3.293, 6.614, 20.888], [0.015, 9.314, 20.685], [0.898, 4.134, 18.352], [1.559, 7.926, 22.861], [8.73, 6.384, 18.804], [3.374, 7.691, 18.9], [3.308, 6.816, 23.147], [6.808, 6.815, 23.148], [1.56, 9.401, 24.247], [7.512, 9.086, 17.285], [5.028, 6.26, 18.844], [9.394, 0.67, 18.945], [5.065, 0.152, 22.662], [10.312, 3.004, 24.669], [8.56, 9.4, 24.247], [6.808, 3.005, 24.671], [1.563, 2.677, 22.858], [1.562, 4.15, 24.247], [8.597, 10.474, 20.613], [3.312, 3.004, 24.671], [7.146, 1.31, 20.664], [4.875, 5.25, 20.56], [6.809, 1.567, 23.146], [10.218, 6.611, 20.996], [5.358, 3.416, 19.85], [8.563, 4.15, 24.246], [3.516, 2.345, 19.267], [8.239, 3.56, 19.519], [9.543, 0.255, 16.935], [10.311, 1.564, 23.145], [5.061, 5.401, 22.661], [2.185, 4.267, 15.498], [3.071, 7.412, 16.993], [0.0, 10.407, 13.401], [8.664, 0.182, 15.164], [2.769, 10.023, 16.303], [6.436, 3.628, 17.347], [5.142, 1.176, 18.643], [10.371, 8.906, 17.502], [8.07, 2.858, 15.285], [0.773, 0.914, 16.037], [3.123, 2.473, 17.309], [6.742, 2.564, 18.776], [5.452, 6.549, 13.575], [6.049, 10.252, 17.568], [10.487, 3.698, 14.923], [4.604, 5.286, 15.968], [8.103, 8.702, 19.778], [6.861, 8.452, 14.636], [0.761, 6.417, 16.371], [9.739, 2.452, 17.274]]}, "structure_after_r2SCAN": {"cell_angstrom": [10.5, 10.5, 30.0], "elements": "O O O O O Si Si O Si Si Si Si O O O O O O Si O O O Si O Si Si O Si Si O O O O O O Si O O O O Si O O O O Si Si Si O O O Si Si Si O O O O O O O Si O O O Si O O Si Si O O Hf O O O Hf Hf O O O O Hf O O Hf O O Hf O Hf O O O Hf O O O O O Hf Hf O O O O O O O Hf O O O O O O O Hf Hf Hf Hf O O O O O Hf O O Hf Hf O O Hf Hf O O Hf Hf O Hf Hf O O O Ba O Ba O O O Ba O O Nb O Nb O Ba O Ba Ba O", "tags": "0001110111010010110000111011001110100011000101001010110000100111100011111221121121211121112222111222211222222112111211222111222222121121121112211111111111111111111", "positions_angstrom": [[0.65, 7.372, 8.779], [7.923, 1.244, 9.007], [8.606, 9.774, 5.994], [2.274, 3.03, 13.256], [2.492, 10.251, 13.606], [7.945, 6.552, 10.155], [7.054, 9.508, 6.437], [6.746, 6.539, 11.239], [8.199, 2.796, 9.325], [5.492, 5.849, 12.076], [3.577, 5.791, 7.369], [3.292, 9.429, 12.524], [9.646, 9.429, 8.302], [1.666, 3.479, 5.442], [8.887, 7.872, 10.285], [0.365, 2.667, 7.54], [0.262, 4.225, 12.332], [1.723, 6.331, 11.099], [6.63, 6.561, 7.172], [2.725, 1.775, 7.064], [2.504, 6.864, 6.77], [7.392, 6.573, 8.617], [2.512, 2.551, 11.748], [1.367, 1.404, 11.388], [6.784, 3.172, 11.814], [6.426, 0.661, 8.745], [5.62, 0.44, 10.11], [9.484, 4.07, 11.444], [10.016, 9.482, 6.734], [9.395, 3.806, 5.67], [9.521, 2.928, 10.253], [8.942, 5.348, 10.588], [2.87, 9.782, 10.948], [0.58, 0.2, 6.551], [6.417, 1.655, 12.306], [1.262, 1.297, 7.554], [8.175, 3.65, 7.983], [7.003, 2.709, 5.743], [6.893, 3.279, 10.206], [4.275, 5.798, 11.015], [0.353, 3.848, 6.394], [1.536, 0.612, 8.982], [5.041, 6.431, 7.461], [3.943, 1.804, 11.612], [3.737, 4.37, 6.624], [1.628, 6.996, 12.616], [5.783, 1.675, 6.053], [3.136, 2.977, 6.058], [8.253, 3.526, 12.437], [4.432, 2.27, 5.325], [4.901, 9.92, 12.462], [7.929, 3.869, 6.396], [2.838, 5.359, 10.422], [1.566, 0.072, 10.461], [6.676, 9.743, 8.01], [6.801, 7.912, 6.267], [5.627, 1.62, 7.687], [6.175, 0.134, 5.611], [1.725, 5.737, 13.664], [0.434, 5.36, 7.01], [0.163, 8.031, 6.317], [10.16, 8.478, 9.501], [0.341, 9.5, 10.589], [5.758, 4.235, 12.405], [3.05, 7.846, 12.73], [0.928, 6.899, 7.223], [2.892, 5.455, 8.801], [7.207, 5.324, 6.285], [5.185, 0.792, 11.624], [1.198, 4.145, 13.869], [2.535, 3.78, 10.704], [0.388, 7.884, 13.071], [9.986, 2.451, 19.082], [1.369, -0.054, 22.375], [10.113, 8.052, 24.385], [6.6, 5.936, 20.574], [6.705, 7.181, 18.135], [3.116, 1.363, 22.858], [2.388, 9.279, 19.058], [10.096, 1.197, 20.807], [6.617, -0.007, 24.33], [1.192, 6.685, 18.757], [10.114, 6.612, 22.862], [5.078, 8.626, 18.351], [5.137, 9.998, 15.697], [8.47, 5.12, 20.276], [4.864, 7.726, 22.571], [1.287, 1.432, 18.807], [1.357, 0.002, 20.267], [3.0, 1.153, 20.718], [4.865, 9.199, 23.96], [8.376, 5.198, 22.376], [3.115, -0.006, 24.331], [8.362, 7.724, 22.574], [1.027, 2.751, 16.46], [2.875, 3.993, 19.851], [7.19, 1.045, 17.219], [6.611, 8.052, 24.388], [4.865, 2.478, 22.568], [6.617, 5.242, 24.33], [4.866, 3.949, 23.959], [1.239, 5.129, 20.079], [6.61, 6.58, 16.338], [10.118, 5.243, 24.335], [3.116, 5.244, 24.333], [3.116, 8.054, 24.386], [8.376, -0.054, 22.376], [1.368, 5.196, 22.376], [10.118, -0.008, 24.333], [9.882, 7.819, 19.038], [10.18, 3.924, 20.515], [8.366, 2.475, 22.573], [3.114, 6.428, 20.61], [-0.18, 9.143, 20.402], [0.696, 3.976, 18.155], [1.365, 7.724, 22.575], [8.57, 6.203, 18.523], [3.208, 7.529, 18.66], [3.114, 6.614, 22.86], [6.613, 6.613, 22.862], [1.366, 9.199, 23.961], [7.38, 8.973, 17.048], [4.861, 6.088, 18.553], [9.168, 0.515, 18.697], [4.87, -0.05, 22.375], [10.117, 2.802, 24.382], [8.366, 9.198, 23.96], [6.614, 2.803, 24.384], [1.368, 2.475, 22.571], [1.368, 3.948, 23.96], [8.394, 10.27, 20.344], [3.118, 2.802, 24.385], [6.938, 1.106, 20.376], [4.692, 5.077, 20.271], [6.615, 1.365, 22.86], [10.03, 6.432, 20.714], [5.161, 3.225, 19.624], [8.369, 3.948, 23.96], [3.32, 2.177, 19.003], [8.038, 3.382, 19.286], [9.299, 0.081, 16.71], [10.117, 1.362, 22.859], [4.867, 5.199, 22.374], [2.001, 4.224, 15.444], [2.914, 7.31, 16.758], [-0.062, 10.44, 13.319], [8.464, 0.078, 14.912], [2.581, 9.966, 16.213], [6.237, 3.497, 17.145], [4.935, 1.011, 18.362], [10.184, 8.752, 17.244], [7.876, 2.776, 15.146], [0.538, 0.757, 15.826], [2.908, 2.244, 17.043], [6.541, 2.385, 18.539], [5.369, 6.51, 13.496], [5.863, 10.081, 17.329], [10.393, 3.526, 14.714], [4.438, 5.263, 15.744], [7.925, 8.498, 19.516], [6.828, 8.394, 14.429], [0.577, 6.367, 16.137], [9.526, 2.31, 17.053]]}, "run_times": ["melt and quench of 2 cells with the learned potential PET-MAD, 64 runs (163 atoms): 2,901 to 10,385 s each on 4 vCPUs (AMD EPYC, Intel Xeon).", "r²SCAN relaxation, 127 runs (163 atoms): 127 to 1,508 s each on 16 vCPUs (AMD EPYC, Intel Xeon).", "HSE06 single point, 4 runs (163 atoms): 476 to 915 s each on 16 vCPUs (AMD EPYC, Intel Xeon)."]}